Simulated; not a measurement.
{"property": "how strain changes a point defect's energies", "host": "fcc Al", "formula": "Al", "defect": "Ga on a site of Al", "symbol": "Ga_Al", "method": "Plane-wave PAW DFT, in a supercell of 108 sites with 8×8×8 k-points, Methfessel–Paxton smearing of 0.2 eV and the defect's own symmetry, at 0 K and without vibrations, dispersion or spin–orbit coupling. It started on that site and was rattled and relaxed, and no other site was searched. PBEsol relaxed the atoms to 0.005 eV/Å without strain, and to 0.01 at each strain of the series. r²SCAN and RPBE each moved the atoms again, without strain. Each method has its own lattice and elastic constants, and its cutoff's middle is 390 eV in PBEsol, 450 eV in r²SCAN and 390 eV in RPBE. Each relaxed cell was searched for lower electronic states of that symmetry. A strained one starts from the unstrained structure and magnetic order, so another form may come lower under strain. Dipoles come from the stress less the perfect supercell's, averaged over the defect's own symmetry.", "known_error": "On about 4×4×4 k-points the main method (PBEsol, or RPBE in Fe, Co and Ni) missed 63 measured volumes of solutes and vacancies in elemental metals by just over 25% of their mean size on average, with every clear sign right, which narrowly fails a mark that was set beforehand. It was worst in iron and for both vacancies that were checked, whose contractions came out about twice the measured ones. No compound was checked. The series' departures from straight lines depend on the k-mesh, and are unsure.", "definitions": "Strain and stress are positive in tension. The conventional cell's a lies along x and its b in the plane of x and y, and tensors are listed as xx, yy, zz, yz, xz and xy. The elastic dipole is minus the formation energy's slope in the strain, with the atoms' chemical potentials fixed. The relaxation volume is that energy's slope in the pressure, where 1 Å³ is 6.24 meV/GPa. It's the crystal's change of volume at a fixed number of sites. An atom's listed neighbours are only its nearest, and may leave out bonds that are over about a tenth longer. Under biaxial strain the crystal is a film on the named plane with a free face, and under uniaxial stress a bar along the named direction with free sides, both by linear elasticity.", "notes": [], "host_crystal": {"space_group": "Fm-3m", "a_b_c_Å": {"PBEsol": [4.015, 4.015, 4.015], "r²SCAN": [3.994, 3.994, 3.994], "RPBE": [4.065, 4.065, 4.065]}, "volume_per_atom_Å3": {"PBEsol": 16.18, "r²SCAN": 15.93, "RPBE": 16.8}, "bulk_modulus_GPa": {"PBEsol": 82, "r²SCAN": 92, "RPBE": 76}, "elastic_constants_in_PBEsol_GPa": {"C11": 118, "C12": 64, "C44": 36}}, "structure_in_PBEsol": {"point_group_within_0.04_Å": "m-3m", "in_words": "One Ga has 12 Al at 2.85 Å, and lies on a site of Al, which in the perfect crystal has 12 neighbours at a mean 2.84 Å.", "nearest_atoms_Å": ["Ga 0.00 0.00 0.00", "Al 2.01 2.01 0.00", "Al 2.01 0.00 2.01", "Al 2.01 0.00 -2.01", "Al -2.01 2.01 0.00", "Al -2.01 -2.01 0.00", "Al 0.00 -2.01 -2.01", "Al -2.01 0.00 2.01", "Al 0.00 2.01 2.01", "Al 0.00 -2.01 2.01", "Al 2.01 -2.01 0.00", "Al -2.01 0.00 -2.01", "Al 0.00 2.01 -2.01"]}, "Bader_charges_and_volumes_in_PBEsol": "Ga -0.75 e and 19.6 Å³", "elastic_dipole_eV": {"PBEsol": [0.4, 0.4, 0.4, 0.0, 0.0, 0.0], "r²SCAN": [0.5, 0.5, 0.5, 0.0, 0.0, 0.0], "RPBE": [0.8, 0.8, 0.8, 0.0, 0.0, 0.0]}, "relaxation_volume_Å3": {"PBEsol": 0.7, "r²SCAN": 0.8, "RPBE": 1.7}, "slopes_of_the_formation_energy": {"meV_per_%_of_biaxial_strain": {"(1 1 1)": {"PBEsol": -4, "r²SCAN": -6, "RPBE": -9}}, "meV_per_%_of_strain_under_uniaxial_stress": {"[1 0 0]": {"PBEsol": -1, "r²SCAN": -2, "RPBE": -2}}}, "agreement_of_the_methods": "Each of the defect's volumes and slopes has 3 methods. Of the 2 that aren't close to zero, they agree on every sign, and their range is a median 53% of the largest size.", "series_in_PBEsol": {"hydrostatic_pressure": {"volume_change_%": [-1.5, 0.0, 1.5], "pressure_GPa": [1.28, 0.0, -1.19], "defect": {"change_in_formation_energy_meV": [6, 0, -6], "mean_distance_from_Ga_to_its_12_nearest_Al_Å": [2.832, 2.846, 2.86]}}, "biaxial_strain_on_(1 1 1)": {"strain_%": [-2.0, -1.0, 0.0, 1.0, 2.0], "stress_GPa": [-3.16, -1.48, 0.0, 1.28, 2.36], "volume_change_per_unit_strain": 1.12, "defect": {"change_in_formation_energy_meV": [4, 3, 0, -5, -12], "mean_distance_from_Ga_to_its_12_nearest_Al_Å": [2.825, 2.835, 2.846, 2.857, 2.868]}}, "uniaxial_stress_along_[1 0 0]": {"strain_%": [-1.0, 0.0, 1.0], "stress_GPa": [-0.74, 0.0, 0.73], "volume_change_per_unit_strain": 0.3, "defect": {"change_in_formation_energy_meV": [1, 0, -1], "mean_distance_from_Ga_to_its_12_nearest_Al_Å": [2.843, 2.846, 2.849]}}}, "run_times": ["PBEsol relaxation, in the DFT code (108 atoms): 22 s on 16 vCPUs (AMD EPYC 9755).", "PBEsol relaxation and search for lower states of the perfect supercell, in the DFT code (108 atoms): 41 s on 16 vCPUs (AMD EPYC).", "PBEsol relaxation and search for lower states, in the DFT code (108 atoms): 163 s on 16 vCPUs (Intel Xeon).", "PBEsol relaxations and searches for lower states under strain of the perfect supercell, in the DFT code, 3 runs (108 atoms): 75 to 304 s each on 16 vCPUs (AMD EPYC).", "PBEsol relaxations and searches for lower states under strain, in the DFT code, 3 runs (108 atoms): 259 to 1,613 s each on 16 vCPUs (AMD EPYC 9755, Intel Xeon, Intel Xeon 6975P-C).", "r²SCAN relaxation and search for lower states of the perfect supercell, in the DFT code (108 atoms): 57 s on 16 vCPUs (AMD EPYC).", "r²SCAN relaxation and search for lower states, in the DFT code (108 atoms): 113 s on 16 vCPUs (AMD EPYC 9R45).", "RPBE relaxation and search for lower states of the perfect supercell, in the DFT code (108 atoms): 39 s on 16 vCPUs (AMD EPYC).", "RPBE relaxation and search for lower states, in the DFT code (108 atoms): 78 s on 16 vCPUs (AMD EPYC)."]}